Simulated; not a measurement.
{"step": "MoCl5* + Si* → MoCl4* + SiCl*", "face": "Mo₅Si₃(110)", "about": "Part of a network of reactions for the thermal atomic layer deposition of Mo5Si3 on itself. The slab was cut from the crystal at rev-vdW-DF2's lattice (a = 9.661, c = 4.905 Å), and is 6.8 Å thick, with its lowest 39% of atoms held and Si outermost. In rev-vdW-DF2 it had the lowest surface energy of 18 endings of 3 low-index faces that aren't polar, each in its smallest cell, at chemical potentials midway between those of the film's equilibria with its two neighbouring solids. In rev-vdW-DF2's tests of this slab with Cl, CO and an adatom, a finer k-mesh than the energies' moved an energy of adsorption by up to 0.01 eV (0.7%), a wider cell (where the site was the same) by 0.010 eV (0.5%), and more held layers by 0.11 eV (5.8%), where the percentages are of those energies' mean size.", "method": "Plane-wave PAW DFT in our DFT code. rev-vdW-DF2 made the structures and vibrations, from starts that learned potentials proposed, and r²SCAN+rVV10, optB88-vdW and RPBE are single points on those structures. optB88-vdW is close kin to rev-vdW-DF2, so their agreement shows little, and RPBE has no dispersion, so it binds large fragments too weakly. A star marks what is adsorbed. Each fragment is alone in its cell on a clean face, where a film that grows is crowded and rough. Energies are electronic, with no zero-point energy unless they say so. The slab is Mo30Si24, with its lowest 21 atoms held, in a cell of 1.01 nm² by 22.5 Å, with a dipole correction. Its k-mesh is 2×2 shifted for structures and 3×3 for energies, which are extrapolated from a Gaussian smearing of 0.2 eV. Each energy had a search for lower electronic states. rev-vdW-DF2's also tested for a magnet, and the other methods have spin only where it found one. Wavenumbers are with the slab held still, so by the reduced mass the stretch of a bond to one of its atoms is too low, by up to about half where that atom is much the lighter. Reactants and products are each at their lowest found, and apart, from runs that aren't among those timed here. For a metal complex that any cycle doses, a whole silane, H2, O2, O3 and N2O, that is only among the forms in which it lands from the gas. Atoms count as bonded within 1.22 times the sum of their covalent radii plus 0.1 Å, and hollows of different stacking aren't told apart.", "search": "The learned potential PET-MAD began 18 scans and 40 guesses with the bonds half made, and refined the lowest, which it also tried at 24 other places. Another learned potential climbed from 32 copies of the lowest tops. DFT tried 1 of the lowest paths, and a lower one may exist. Moves between sites and conformers are taken to be faster than the step. One calculator jumped between all these structures, which is the likely cause of any warning on its trajectory's energy.", "known_errors": ["Against 15 barriers of small molecules on Ru, Rh, Ir and NiAl, derived from measurements (three are those of functionals that match molecular beams, one of them RPBE), the mean absolute error was 0.41 eV (46% of the mean size) in rev-vdW-DF2, 0.50 (55%) in r²SCAN+rVV10, 0.35 (39%) in optB88-vdW and 0.16 (18%) in RPBE. On average rev-vdW-DF2 put the 7 from the gas 0.56 eV (77%) too low, the 5 splittings on the surface 0.29 eV (31%) too low and the 3 recombinations 0.28 eV (22%) too high. In rev-vdW-DF2, 29 differences between them of over 0.2 eV (0.87 on average) were 58% off, and 86% had the right sign. So rev-vdW-DF2 missed our pass mark (0.2 eV and 25%, with differences under 50% off and 85% right in sign). RPBE met it. Trends between faces are barely tested. No measured case had a halogen, a precursor or a large ligand, or was on Mo or a silicide.", "In all 26 whole reactions that were checked against tabulated enthalpies (of metal halides, carbonyls and RuO₄), all four methods put the way from the gaseous precursor to the film too far uphill, by a mean 1.6 to 1.9 eV a molecule (47% to 57% of the mean size). Their spread doesn't show this error, and how it's shared among the steps is unknown.", "A random 162 steps were searched again on PET-MAD alone, about three times as hard and from another seed. In rev-vdW-DF2 its top was over 0.1 eV lower (about 14% of a typical barrier) in 24, and that much higher in 11. Only 10 of the lower ones were converged saddles that lead to the products, and those were at most 0.5 eV lower.", "As a test of the program alone, VASP made r²SCAN+rVV10 single points on the same structures for 1099 steps of smaller fragments without spin. Its barriers differed from our DFT code's by a mean 0.004 eV (0.6% of their mean size), and by at most 0.03."], "outcome": "The top is a saddle that was converged on DFT's forces, with a negative curvature along its mode. DFT relaxations from its two sides gave the structures before and after it. Those could stop at 0.05 eV/Å, so either may be a shelf and no true minimum.", "top_above_the_reactants_eV": {"rev-vdW-DF2": 1.08, "r²SCAN+rVV10": 1.15, "optB88-vdW": 1.05, "RPBE": 1.04, "range": "0.11 eV, 10% of their mean size (0.10 eV without RPBE)"}, "reaction_energy_eV": {"rev-vdW-DF2": -0.99, "r²SCAN+rVV10": -1.02, "optB88-vdW": -1.07, "RPBE": -1.18, "range": "0.19 eV, 18% of their mean size (0.08 eV without RPBE)", "signs": "agree"}, "rates": {"about": "By transition-state theory, at kT/h over the highest in free energy of the top and the two sides, with no tunnelling, diffusion or count of equivalent paths. Where two fragments meet, a constant is per site, and is to be multiplied by both coverages. The adsorbate's atoms vibrate harmonically on a rigid slab, with imaginary modes and those under 50 cm⁻¹ raised to that, which understates the entropy of what is loosely bound.", "°C": [200, 300, 400], "forward": {"rev-vdW-DF2_zero_point_change_to_the_top_eV": -0.01, "rev-vdW-DF2_prefactor_over_the_top_at_300_°C_per_s": "9.3e+12", "log10_rate_constant_per_s": {"rev-vdW-DF2": [1.6, 3.6, 5.0], "r²SCAN+rVV10": [0.7, 2.9, 4.4], "optB88-vdW": [1.8, 3.8, 5.2], "RPBE": [1.9, 3.9, 5.2], "range": [1.2, 1.0, 0.8], "range_without_RPBE": [1.1, 0.9, 0.8]}}, "backward": {"rev-vdW-DF2_zero_point_change_to_the_top_eV": -0.01, "rev-vdW-DF2_prefactor_over_the_top_at_300_°C_per_s": "9.8e+11", "log10_rate_constant_per_s": {"rev-vdW-DF2": [-9.9, -6.1, -3.4], "r²SCAN+rVV10": [-11.0, -7.0, -4.2], "optB88-vdW": [-10.5, -6.6, -3.8], "RPBE": [-11.6, -7.5, -4.6], "range": [1.7, 1.4, 1.2], "range_without_RPBE": [1.1, 0.9, 0.8]}}}, "in_rev-vdW-DF2": {"apart": {"MoCl5*": "Mo to 3 Mo and 3 Si; Cl to 1 Si (×2); Cl to 2 Mo (×2)", "Si*": "Si to 3 Mo and 3 Si", "MoCl4*": "Mo to 3 Mo and 3 Si; Cl to 1 Si; Cl to 2 Mo (×2)", "SiCl*": "Si to 2 Mo and 1 Si"}, "along_the_path": {"before": {"eV_against_the_top_on_the_structures_mesh": -0.76, "parting_Mo1–Cl5_Å": 2.62, "forming_Cl5–Si7_Å": 3.17, "bonded": "Mo to 3 Mo and 3 Si; Cl to 1 Si (×2); Cl to 2 Mo (×2); Si to 3 Mo and 3 Si"}, "top": {"eV_against_the_top_on_the_structures_mesh": 0.0, "parting_Mo1–Cl5_Å": 4.17, "forming_Cl5–Si7_Å": 2.17, "bonded": "Mo to 2 Mo and 3 Si; Cl to 1 Si; Cl to 2 Mo; Cl to 1 Mo; Si to 3 Mo and 3 Si"}, "after": {"eV_against_the_top_on_the_structures_mesh": -2.07, "parting_Mo1–Cl5_Å": 5.41, "forming_Cl5–Si7_Å": 2.08, "bonded": "Mo to 3 Mo and 3 Si; Cl to 1 Si; Cl to 2 Mo (×2); Si to 3 Mo and 3 Si"}}, "at_the_top": {"bonds_to_the_slab_Å": {"Mo1–Si(s)": [2.45, 2.59, 2.75], "Mo1–Mo(s)": [2.98, 3.37], "Cl2–Si(s)": [2.2], "Cl3–Mo(s)": [2.44, 2.48], "Cl5–Mo(s)": [2.85], "Si7–Si(s)": [2.37, 2.41, 2.46], "Si7–Mo(s)": [2.83, 2.97, 3.05]}, "own_bonds_Å": {"Mo1–Cl2": 2.58, "Mo1–Cl3": 2.51, "Mo1–Cl4": 2.35, "Mo1–Cl6": 2.42, "Cl5–Si7": 2.17}, "bader_charge_e": -1.22, "bader_charges_e": {"Mo1": 1.05, "Cl2": -0.62, "Cl3": -0.5, "Cl4": -0.49, "Cl5": -0.64, "Cl6": -0.5, "Si7": 0.48}, "work_function_eV": {"clean": 4.92, "with_it": 5.69}, "d_band_centre_of_the_bonded_atoms_when_clean_eV": -0.35, "largest_move_of_a_slab_atom_Å": 0.17, "wavenumbers_cm-1": "55i 55 73 81 96 118 122 128 152 164 180 187 194 195 242 274 279 283 292 328 405", "structure_Å": "Mo1 0.00 0.00 1.19; Cl2 0.01 2.36 2.25; Cl3 0.44 -2.47 1.12; Cl4 -1.55 -0.49 2.89; Cl5 -4.03 0.83 1.84; Cl6 1.76 -0.34 2.82; Si7 -5.83 1.38 0.74; Mo(s) 0.36 0.93 -2.03; Si(s) -1.35 -0.74 -0.90; Mo(s) 1.45 -1.54 -0.90; Si(s) -8.06 0.85 0.01; Si(s) 0.18 2.50 0.06; Mo(s) -0.43 -3.53 -0.95; Mo(s) -4.00 -0.05 -0.87; Mo(s) -6.50 0.71 -2.07; Si(s) -4.83 2.62 -1.01; Mo(s) -7.57 3.17 -1.00; Si(s) -6.35 -0.94 0.09"}}, "notes": ["Past the top further bonds part, to give MoCl3* + SiCl* + Cl*, so the path doesn't end at the equation's products, and any backward rate follows only from detailed balance."], "doubts": ["Some of these results are doubtful; see the notes after them."], "notes_on_the_results": {"doubts": ["MoCl4* is 0.79 eV higher in rev-vdW-DF2 in the lowest pose found with no bond past the usual limit."]}, "run_times": ["a search for a fragment's poses with the learned potential PET-MAD (60 atoms): 938 s on 16 vCPUs (Intel Xeon).", "a search for a step's saddles with the learned potential PET-MAD (61 atoms): 2,038 s on 16 vCPUs (Intel Xeon).", "rev-vdW-DF2 search for a saddle and its ends in our DFT code, with the learned potential PET-MAD choosing the steps (61 atoms): 760 s on 16 vCPUs (Intel Xeon).", "rev-vdW-DF2 relaxation of a slab in our DFT code (54 atoms): 20 s on 16 vCPUs (AMD EPYC).", "rev-vdW-DF2 single point on a slab in our DFT code, with a search for lower electronic states, 3 runs (54 to 61 atoms): 14 to 214 s each on 16 vCPUs (AMD EPYC, Intel Xeon).", "r²SCAN+rVV10 single point on a slab in our DFT code, with a search for lower electronic states, 2 runs (54 to 61 atoms): 68 to 105 s each on 16 vCPUs (AMD EPYC, Intel Xeon).", "optB88-vdW single point on a slab in our DFT code, with a search for lower electronic states, 2 runs (54 to 61 atoms): 19 to 98 s each on 16 vCPUs (AMD EPYC, Intel Xeon).", "RPBE single point on a slab in our DFT code, with a search for lower electronic states, 2 runs (54 to 61 atoms): 16 to 69 s each on 16 vCPUs (AMD EPYC, Intel Xeon).", "searches for saddles and their ends with a learned potential, and not DFT (61 atoms): 29 s on one shared H100.", "rev-vdW-DF2 force constants of an adsorbate by finite differences in our DFT code, 2 runs (61 atoms): 176 to 557 s each on 16 vCPUs (Intel Xeon)."]}